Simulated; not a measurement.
{"formula": "YAu2Al5", "space_group": "Immm", "property": "Mössbauer parameters", "of": {"nucleus": "197Au"}, "method": {"name": "r²SCAN", "program": "dft", "known_error": "Those of linear gold(I) were 11 to 38% too small, and those of square-planar gold(III) up to 1.9 mm/s off, most of all where the measured one is near zero."}, "notes": ["Spin–orbit coupling is left out, which can move the gradients at and beside Au. In our tests it moved some heavy elements' by next to nothing, and Bi's in Bi₂Se₃ by over half.", "The line was fitted to shifts from −1.47 to +2.45 mm/s, so one outside that range may be further off."], "values": {"sites": {"Au": {"isomer_shift_mm_per_s": null, "quadrupole_splitting_mm_per_s": -0.5, "Vzz_1e21_V_per_m2": -4.52, "asymmetry": 0.5, "Vzz_axis": "along b"}}}, "structure": {"cell": {"a": 4.045, "b": 7.508, "c": 9.742}, "sites": [["Y", "2a", 0, 0, 0], ["Au", "4j", 0.5, 0, 0.238], ["Al", "2d", 0.5, 0, 0.5], ["Al", "8l", 0, 0.1854, 0.3562]], "relaxed_in": "r²SCAN", "starting_structure": "a calculated one from the Alexandria database"}, "ground_state": {"method": "r²SCAN", "program": "dft", "energy_above_hull_meV_per_atom": 78, "magnetic_order": "none"}, "notes_on_the_results": {"notes": ["The parameters are for atoms at rest. Velocities are for the γ ray of 77.3 keV. The splitting has the sign of eQVzz, for the ground level's tabulated quadrupole moment Q of +547 mb (Stone, IAEA, INDC(NDS)-0833, 2021).", "At Au the isomer shift comes out as +5.37 mm/s.", "By Löwdin's projections in the DFT code, Au's d orbitals hold 9.52 electrons, and dxy + dx²−y² − (dxz + dyz)/2 − dz² is +0.01, with z along the axis of Vzz. These counts move charge from anions to cations, so they compare only between sites with like neighbours, and to about 0.03 electron. A positive imbalance makes Vzz more positive, but uneven p orbitals, which aren't counted, often outweigh it.", "The isomer shift is against a source in Pt, from the density at the nucleus by a straight line that is fitted to the measured shifts of 12 sites. It misses those by nearly a fifth of their range, so the shift isn't given as a value."]}, "run_times": {"this_property": ["r²SCAN single point with electric field gradients (8 atoms, 2,880 k-points): 1.8 min on 4 vCPUs (Intel Xeon).", "r²SCAN single point with electric field gradients on a coarser k-mesh as a check (8 atoms, 1,536 k-points): 60 s on 4 vCPUs (Intel Xeon).", "r²SCAN single point (8 atoms, 576 k-points): 18 s on 4 vCPUs (AMD EPYC).", "Together these used 12 vCPU-minutes."]}}